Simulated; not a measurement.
{"step": "N(CH3)3* → CH3N(CH2)CH3* + H*", "face": "Cu(111)", "about": "Part of a network of reactions for the thermal atomic layer deposition of Cu on itself. The slab was cut from the crystal at rev-vdW-DF2's lattice (a = 3.608 Å), and is 6.2 Å thick, with its lowest 50% of atoms held. In rev-vdW-DF2's tests of this slab with Cl, CO and an adatom, a finer k-mesh than the energies' moved an energy of adsorption by up to 0.02 eV (1.4%), a wider cell (where the site was the same) by 0.03 eV (2.2%), and more held layers by 0.04 eV (3.0%), where the percentages are of those energies' mean size.", "method": "Plane-wave PAW DFT in our DFT code. rev-vdW-DF2 made the structures and vibrations, from starts that learned potentials proposed, and r²SCAN+rVV10, optB88-vdW and RPBE are single points on those structures. optB88-vdW is close kin to rev-vdW-DF2, so their agreement shows little, and RPBE has no dispersion, so it binds large fragments too weakly. A star marks what is adsorbed. Each fragment is alone in its cell on a clean face, where a film that grows is crowded and rough. Energies are electronic, with no zero-point energy unless they say so. The slab is Cu64, with its lowest 32 atoms held, in a cell of 0.90 nm² by 22.5 Å, with a dipole correction. Its k-mesh is 2×2 shifted for structures and 4×4 shifted for energies, which are extrapolated from a Gaussian smearing of 0.2 eV. Each energy had a search for lower electronic states. rev-vdW-DF2's also tested for a magnet, and the other methods have spin only where it found one. Wavenumbers are with the slab held still, so by the reduced mass the stretch of a bond to one of its atoms is too low, by up to about half where that atom is much the lighter. Reactants and products are each at their lowest found, and apart, from runs that aren't among those timed here. Free molecules and solids were relaxed in rev-vdW-DF2 too, in cells and meshes of their own, and each method has one cutoff for them and the slab. Atoms count as bonded within 1.22 times the sum of their covalent radii plus 0.1 Å, and hollows of different stacking aren't told apart.", "search": "The learned potential PET-MAD began 18 scans and 40 guesses with the bonds half made, and refined the lowest, which it also tried at 24 other places. Another learned potential climbed from 32 copies of the lowest tops. DFT tried 4 of the lowest paths, and a lower one may exist. Moves between sites and conformers are taken to be faster than the step. One calculator jumped between all these structures, which is the likely cause of any warning on its trajectory's energy.", "known_errors": ["Against 15 barriers of small molecules on Ru, Rh, Ir and NiAl, derived from measurements (three are those of functionals that match molecular beams, one of them RPBE), the mean absolute error was 0.41 eV (46% of the mean size) in rev-vdW-DF2, 0.50 (55%) in r²SCAN+rVV10, 0.35 (39%) in optB88-vdW and 0.16 (18%) in RPBE. On average rev-vdW-DF2 put the 7 from the gas 0.56 eV (77%) too low, the 5 splittings on the surface 0.29 eV (31%) too low and the 3 recombinations 0.28 eV (22%) too high. In rev-vdW-DF2, 29 differences between them of over 0.2 eV (0.87 on average) were 58% off, and 86% had the right sign. So rev-vdW-DF2 missed our pass mark (0.2 eV and 25%, with differences under 50% off and 85% right in sign). RPBE met it. Trends between faces are barely tested. No measured case had a halogen, a precursor or a large ligand, or was on Mo or a silicide.", "A random 162 steps were searched again on PET-MAD alone, about three times as hard and from another seed. In rev-vdW-DF2 its top was over 0.1 eV lower (about 14% of a typical barrier) in 24, and that much higher in 11. Only 10 of the lower ones were converged saddles that lead to the products, and those were at most 0.5 eV lower.", "As a test of the program alone, VASP made r²SCAN+rVV10 single points on the same structures for 1099 steps of smaller fragments without spin. Its barriers differed from our DFT code's by a mean 0.004 eV (0.6% of their mean size), and by at most 0.03."], "outcome": "The top is a saddle that was converged on DFT's forces, with a negative curvature along its mode. DFT relaxations from its two sides gave the structures before and after it. Those could stop at 0.05 eV/Å, so either may be a shelf and no true minimum.", "top_above_the_reactants_eV": {"rev-vdW-DF2": 1.13, "r²SCAN+rVV10": 1.23, "optB88-vdW": 1.19, "RPBE": 0.98, "range": "0.25 eV, 22% of their mean size (0.10 eV without RPBE)"}, "top_above_the_free_molecule_eV": {"rev-vdW-DF2": 0.3, "r²SCAN+rVV10": 0.17, "optB88-vdW": 0.27, "RPBE": 1.16, "range": "0.99 eV, 208% of their mean size (0.13 eV without RPBE)", "signs": "agree"}, "reaction_energy_eV": {"rev-vdW-DF2": 0.75, "r²SCAN+rVV10": 0.75, "optB88-vdW": 0.81, "RPBE": 0.7, "range": "0.11 eV, 15% of their mean size (0.06 eV without RPBE)", "signs": "agree"}, "rates": {"about": "By transition-state theory, at kT/h over the highest in free energy of the top and the two sides, with no tunnelling, diffusion or count of equivalent paths. Where two fragments meet, a constant is per site, and is to be multiplied by both coverages. The adsorbate's atoms vibrate harmonically on a rigid slab, with imaginary modes and those under 50 cm⁻¹ raised to that, which understates the entropy of what is loosely bound.", "°C": [200, 300, 400], "forward": {"rev-vdW-DF2_zero_point_change_to_the_top_eV": -0.19, "rev-vdW-DF2_prefactor_over_the_top_at_300_°C_per_s": "1.5e+13", "log10_rate_constant_per_s": {"rev-vdW-DF2": [3.2, 5.0, 6.3], "r²SCAN+rVV10": [2.1, 4.1, 5.5], "optB88-vdW": [2.5, 4.4, 5.8], "RPBE": [4.7, 6.3, 7.4], "range": [2.6, 2.2, 1.9], "range_without_RPBE": [1.1, 0.9, 0.8]}}, "backward": {"rev-vdW-DF2_zero_point_change_to_the_top_eV": 0.0, "rev-vdW-DF2_prefactor_over_the_top_at_300_°C_per_s": "9.0e+12", "log10_rate_constant_per_s": {"rev-vdW-DF2": [9.0, 9.7, 10.2], "r²SCAN+rVV10": [7.9, 8.8, 9.5], "optB88-vdW": [8.9, 9.6, 10.2], "RPBE": [10.0, 10.5, 10.9], "range": [2.1, 1.7, 1.4], "range_without_RPBE": [1.1, 0.9, 0.7]}}, "from_the_gas": {"about": "Of an ideal gas that is trapped at every collision, and then either leaves or takes this step, on 15 sites a nm².", "collisions_per_site_and_s_at_10_Pa": [11000.0, 9500.0, 8800.0], "log10_chance_per_collision": {"rev-vdW-DF2": [-5.4, -4.9, -4.5], "r²SCAN+rVV10": [-4.1, -3.8, -3.6], "optB88-vdW": [-5.1, -4.7, -4.3], "RPBE": [-14.6, -12.5, -10.9], "range": [10.5, 8.7, 7.3], "range_without_RPBE": [1.3, 1.1, 0.9]}}}, "in_rev-vdW-DF2": {"apart": {"N(CH3)3*": "N to 1 Cu", "CH3N(CH2)CH3*": "C to 1 Cu", "H*": "H to 3 Cu"}, "along_the_path": {"before": {"eV_against_the_top_on_the_structures_mesh": -0.8, "parting_C6–H9_Å": 1.13, "bonded": "no bond to the slab"}, "top": {"eV_against_the_top_on_the_structures_mesh": 0.0, "parting_C6–H9_Å": 2.06, "bonded": "H to 3 Cu"}, "after": {"eV_against_the_top_on_the_structures_mesh": -0.16, "parting_C6–H9_Å": 2.73, "bonded": "C to 1 Cu; H to 3 Cu"}}, "at_the_top": {"bonds_to_the_slab_Å": {"H9–Cu(s)": [1.73, 1.79, 1.8]}, "own_bonds_Å": {"C1–N5": 1.45, "N5–C6": 1.33, "N5–C10": 1.45}, "bader_charge_e": 0.19, "bader_charges_e": {"C1": 0.32, "N5": -1.12, "C6": 0.5, "C10": 0.32}, "work_function_eV": {"clean": 5.02, "with_it": 3.23}, "d_band_centre_of_the_bonded_atoms_when_clean_eV": -2.44, "largest_move_of_a_slab_atom_Å": 0.05, "wavenumbers_cm-1": "49i 41 47 91 102 145 177 197 355 423 463 523 657 707 837 838 1009 1041 1050 1072 1109 1123 1289 1370 1383 1399 1408 1425 1425 1452 1539 2768 2818 2995 3000 3058 3059 3074 3189", "structure_Å": "C1 0.00 0.00 3.55; H2 -0.47 -0.30 2.59; H3 -0.26 1.04 3.76; H4 -0.37 -0.65 4.35; N5 1.44 -0.14 3.44; C6 2.16 0.87 2.95; H7 1.76 1.87 3.02; H8 3.23 0.72 2.78; H9 1.52 1.18 1.01; C10 1.93 -1.50 3.35; H11 1.55 -2.09 4.19; H12 1.58 -1.97 2.40; H13 3.03 -1.51 3.34; Cu(s) 0.21 0.46 0.02; Cu(s) 2.76 0.45 0.05; Cu(s) 1.49 2.67 0.03"}}, "notes": ["In RPBE the reactant lies above the free molecule at this structure, so that method's rates here mean little.", "No barrier was sought between the gas and its adsorbed state."], "run_times": ["a search for a fragment's poses with the learned potential PET-MAD (77 atoms): 363 s on 16 vCPUs (AMD EPYC).", "a search for a step's saddles with the learned potential PET-MAD (77 atoms): 1,692 s on 16 vCPUs (Intel Xeon).", "rev-vdW-DF2 search for a saddle and its ends in our DFT code, with the learned potential PET-MAD choosing the steps, 2 runs (77 atoms): 385 to 1,271 s each on 16 vCPUs (AMD EPYC, Intel Xeon).", "rev-vdW-DF2 relaxation of a slab in our DFT code (64 atoms): 33 s on 16 vCPUs (AMD EPYC).", "rev-vdW-DF2 single point on a slab in our DFT code, with a search for lower electronic states, 3 runs (64 to 77 atoms): 61 to 922 s each on 16 vCPUs (AMD EPYC, Intel Xeon).", "r²SCAN+rVV10 single point on a slab in our DFT code, with a search for lower electronic states, 2 runs (64 to 77 atoms): 156 to 504 s each on 16 vCPUs (AMD EPYC, Intel Xeon).", "optB88-vdW single point on a slab in our DFT code, with a search for lower electronic states, 2 runs (64 to 77 atoms): 51 to 55 s each on 16 vCPUs (AMD EPYC).", "RPBE single point on a slab in our DFT code, with a search for lower electronic states, 2 runs (64 to 77 atoms): 42 to 57 s each on 16 vCPUs (AMD EPYC).", "searches for saddles and their ends with a learned potential, and not DFT (77 atoms): 22 s on one shared H100.", "rev-vdW-DF2 force constants of an adsorbate by finite differences in our DFT code, 3 runs (77 atoms): 502 to 801 s each on 16 vCPUs (AMD EPYC, Intel Xeon)."]}